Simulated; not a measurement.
{"formula": "RbCaBiI6", "space_group": "P312", "property": "band gap", "method": {"name": "HSE06, without phonons or spin–orbit coupling, but for the values that name the coupling", "program": "dft", "known_error": "In our tests on 56 compounds of Tl, Pb or Bi, HSE06 without spin–orbit coupling missed the measured gap by 0.5 eV on average, and was usually too wide."}, "notes": ["HSE06's band edges were sought on its k-mesh, at points where the ground state's bands lie at or near their edges, and where its own levels pointed to a narrower gap. So a place that symmetry doesn't fix is usually taken from those bands, and is only rough.", "The change that spin–orbit coupling makes to the gap is from HSE06 made self-consistent with it.", "In our tests on 16 gaps under 4 eV, HSE06 with the coupling was 0.2 eV narrower than measured on average, and it can be 1 eV narrower in an ionic crystal.", "Coordinates of k are in the reciprocal axes of the conventional cell."], "structure": {"cell": {"a": 7.983, "c": 7.628}, "sites": [["Rb", "1a", 0, 0, 0], ["Ca", "1d", "1/3", "2/3", 0.5], ["Bi", "1f", "2/3", "1/3", 0.5], ["I", "6l", 0.3739, 0.003, 0.7376]], "relaxed_in": "r²SCAN+rVV10", "starting_structure": "a calculated one from the Alexandria database"}, "values": {"band_gap_eV": 3.57, "gap_type": "indirect, but nearly direct", "valence_top_at": "near k = (0.33, 0.33, 0.33)", "conduction_bottom_at": "near k = (0.32, 0.32, 0.22)", "least_direct_gap_eV": 3.59, "least_direct_gap_at": "near k = (0.32, 0.32, 0.22)", "band_gap_with_spin_orbit_eV": 2.43, "least_direct_gap_with_spin_orbit_eV": 2.45}, "ground_state": {"method": "r²SCAN+rVV10", "program": "dft", "energy_above_hull_meV_per_atom": 35, "band_gap_eV": 3.15, "band_gap_with_spin_orbit_eV": 2.06, "magnetic_order": "none"}, "notes_on_the_results": {"notes": ["At their nearest, the two edges' k-points lie 0.09 Å⁻¹ apart."]}, "run_times": {"this_property": ["HSE06 single point with band energies, 2 runs (9 atoms): 56 s (3×3×3 k-mesh, bands at 6 k-points) and 2.5 min (12 k-points, bands at 4 k-points) on 16 vCPUs (Intel Xeon).", "HSE06+SOC single point with band energies (9 atoms, 12 k-points, bands at 4 k-points): 3.5 min on 32 vCPUs (Intel Xeon).", "Together these used 2.8 vCPU-hours."]}}